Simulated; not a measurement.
{"formula": "CuInMo2O8", "space_group": "C2/c", "property": "dielectric response", "method": {"name": "r²SCAN perturbation theory, at 0 K", "program": "dft"}, "notes": ["In our tests on crystals that have gaps under 1.5 eV and no Pb or Bi, the electronic permittivity was up to 40% off.", "Our six compounds of Cu had electronic permittivities 15 to 38% too high.", "The indices and the reflectance, at normal incidence, hold well below the gap and above the vibrations, and the polarisability is by Clausius and Mossotti's relation. A single permittivity is a mean over directions, and the single index and the reflectance follow from the mean electronic permittivity. The principal indices are listed lowest first, and the birefringence is their spread.", "Tensors have x along a and y in the plane of a and b, and a Born tensor is that of the atom at its site's listed position, with a row for each direction of the field. An element's sites are numbered in the structure's order.", "The listed frequencies are harmonic, at Γ and transverse, with each degenerate set given once. Stability away from Γ wasn't calculated.", "The remaining notes are on the crystal's structure and ground state.", "r²SCAN puts Cu's and Ag's filled d levels too high, so such a compound's gap is typically 0.8 to 1.5 eV too narrow, and can close."], "caution": "Some of these results are doubtful; see the notes after them.", "structure": {"cell": {"a": 9.552, "b": 11.612, "c": 4.94, "beta": 91.05}, "sites": [["Cu", "4e", 0, 0.1559, 0.25], ["In", "4e", 0, 0.6571, 0.25], ["Mo", "8f", 0.2398, 0.0915, 0.7515], ["O", "8f", 0.1175, 0.1883, 0.5927], ["O", "8f", 0.1299, 0.3152, 0.1018], ["O", "8f", 0.1456, 0.4489, 0.5556], ["O", "8f", 0.1397, 0.0518, 0.0567]], "relaxed_in": "r²SCAN", "starting_structure": "a measured one from the Crystallography Open Database"}, "values": {"static_permittivity": 22.3, "electronic_permittivity": 10.0, "ionic_permittivity": 12.2, "refractive_index": 3.17, "principal_refractive_indices": [2.797, 3.171, 3.5], "birefringence": 0.703, "reflectance_below_the_gap": 0.271, "electronic_polarisability_Å3_per_formula_unit": 24.6, "static_permittivity_tensor": [[23.2, 0, 2.9], [0, 15.6, 0], [2.9, 0, 28.0]], "electronic_permittivity_tensor": [[11.2, 0, 1.1], [0, 7.82, 0], [1.1, 0, 11.1]], "born_charges_e": [{"site": "Cu", "mean": 0.62, "tensor": [[0.44, 0, -0.68], [0, 1.06, 0], [-0.21, 0, 0.36]]}, {"site": "In", "mean": 4.49, "tensor": [[5.66, 0, 0.45], [0, 3.83, 0], [0.37, 0, 3.99]]}, {"site": "Mo", "mean": 6.5, "tensor": [[5.87, 1.44, -0.24], [0.67, 5.71, -0.53], [0.72, 0.94, 7.93]]}, {"site": "O1", "mean": -1.87, "tensor": [[-1.77, 0.81, -0.04], [1.08, -2.39, 0.49], [-0.7, 0.56, -1.45]]}, {"site": "O2", "mean": -2.36, "tensor": [[-3.22, -1.78, -1.3], [-1.13, -1.81, -0.61], [-1.62, -1.16, -2.07]]}, {"site": "O3", "mean": -2.75, "tensor": [[-2.91, -0.53, 1.26], [-0.44, -1.99, -0.69], [0.82, -0.67, -3.35]]}, {"site": "O4", "mean": -2.07, "tensor": [[-1.02, -0.1, 0.44], [-0.33, -1.97, 1.44], [0.69, 1.86, -3.23]]}], "infrared_active_frequencies_cm-1": [118, 133, 135, 139, 161, 168, 170, 194, 204, 221, 250, 256, 262, 275, 298, 305, 323, 342, 358, 413, 423, 440, 468, 496, 511, 564, 623, 654, 665, 732, 782, 782, 826], "permittivity_that_each_adds": [0.08, 0.84, 0.1, 1.32, 0.12, 0.66, 0.69, 0.0, 0.4, 1.17, 0.0, 0.67, 0.21, 1.22, 0.08, 0.51, 0.01, 0.06, 0.25, 0.02, 0.26, 0.09, 0.03, 0.27, 0.54, 1.09, 0.47, 0.13, 0.09, 0.76, 0.06, 0.03, 0.0], "other_optical_frequencies_cm-1": [71, 86, 97, 112, 119, 122, 139, 171, 173, 181, 196, 218, 245, 249, 276, 297, 307, 314, 347, 349, 373, 388, 390, 419, 439, 464, 496, 513, 598, 644, 647, 684, 731, 746, 781, 837], "highest_polar_longitudinal_frequency_cm-1": 826}, "ground_state": {"method": "r²SCAN", "program": "dft", "energy_above_hull_meV_per_atom": 0, "magnetic_order": "none"}, "notes_on_the_results": {"notes": ["The k-mesh may be coarse for the vibrations. It wasn't refined further, since a small error in their forces would change the static permittivity by under 4%.", "The least direct gap is only 0.62 eV in r²SCAN, whose gaps are usually too narrow, so the electronic permittivity and the figures that grow with it may be too large. In our tests r²SCAN's ε∞ was 7% above measurement in GaAs, but 29% in Cu₂O, whose band edge has d states.", "Of the 12.2 that the ions add to the mean permittivity, 1.32 comes from the vibration at 139 cm⁻¹ (kinetic energy 46% In, 32% O and 13% Cu), 1.22 from that at 275 cm⁻¹ (72% O and 25% Mo) and 1.17 from that at 221 cm⁻¹ (49% O, 39% Mo and 12% In). The lowest vibration that adds 0.1 or more is at 133 cm⁻¹ (64% Cu and 21% O), and adds 0.84. The polar vibrations' mean frequency, weighted by what each adds and taken over inverse squares, is 217 cm⁻¹.", "The lowest optical vibration's kinetic energy is 39% In, 33% Cu and 19% Mo, and the highest one's 93% O.", "The structure's symmetry forbids piezoelectricity."], "on_the_method": {"known_error": "In our tests against measurements, in r²SCAN, electronic permittivities over 5, in transition metals' compounds, were typically 16% too high (12 crystals), and static ones from 20 to 40 were 16% off (20, mostly measured at room temperature)."}}, "run_times": {"this_property": ["r²SCAN DFPT Γ-point phonons, permittivity and Born charges with their ground state (24 atoms, 144 k-points, further k-points of its own for the field's response): 3.6 min on 16 vCPUs (AMD EPYC)."]}}